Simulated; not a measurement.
{"film": "amorphous Nb₂O₅", "guest": "Re", "charge": "+6", "method": "Plane-wave PAW DFT in our DFT code, at Γ, in fixed periodic cells with one added atom of the guest. Many starts were proposed by a learned potential, and r²SCAN found every structure here, with a cutoff of 330 eV, coarse grids and a held total spin. Energies are single points at those structures, with a free spin and the program's search for lower electronic states, in r²SCAN, r²SCAN+rVV10 and PBEsol at 570 eV, and in HSE06 and DD-PBE0 at 510 eV. (The cutoffs are smooth, and the program's warnings quote their upper ends, 10% higher.) Another method may prefer another site, spin or path than r²SCAN's. DD-PBE0 is PBE0 with 1/ε∞ of exact exchange, here 0.21. A full shell with a wide gap was tested for a magnetic state only in r²SCAN. There is no spin–orbit coupling, and no thermal or zero-point term. A cell's highest filled and lowest empty Kohn–Sham levels are given where they lie at the guest, shifted for its images, which can put them outside the gap.", "cells": "The film is modelled by 6 periodic cells, with no surface, which were chosen from 8 for a low energy and a wide gap. First the learned potential PET-MAD-S 1.6 quenched them from the melt at a median rate of about 60 K/ps, with springs to keep hot anions from pairing. r²SCAN, in an earlier build of our DFT code, then aged each by keeping whichever of over 100 local disturbances lowered it, and r²SCAN+rVV10 relaxed it to zero stress. This record uses 2 of them.", "check_against_measurements": "This film and charge haven't been checked. In the method's main check, which it missed, singly charged ions' barriers in SiO₂ and As₂Se₃ were about a quarter too low. Six looser comparisons were from 56% too low to 31% too high, and four disputed or doubtful measurements were missed by factors of 2 to 9.", "known_errors": "Cells' barriers scatter by a median 21% of their mean. A missed chain leaves a barrier too high, and a missed site too low. Searched twice as hard from another seed, 11 barriers under 2.8 eV moved by a mean of 7% (37% at worst). Higher ones are usually too high: 11 moved by a mean of 12% (39% at worst), mostly downwards. The RPA, at r²SCAN's structures, differed from 113 full shells' barriers by a mean of 4%, and VASP's r²SCAN from 14 barriers by 1%. In cells four times as large, 9 barriers at charge +1 moved by a mean of 1.4%, and 3 other saddles weren't found again. Real films have rarer and deeper traps, and other defects, than a few small cells do.", "film_alone": {"atoms_in_a_cell": {"Nb": 30, "O": 75}, "density_g_per_cm3": 4.68, "r²SCAN_permittivity_at_Γ_as_a_median_of_three_cells": {"static": 28.26, "optical": 4.8}, "gap_at_Γ_eV": {"r²SCAN": 3.12, "r²SCAN+rVV10": 3.12, "PBEsol": 2.72, "HSE06": 4.12, "DD-PBE0": 4.53}}, "definitions": "A cell's barrier is the highest top on the lowest chain of hops found that takes the guest from its lowest site to a site at least 10 Å away, and counts from the lowest site. The search, in r²SCAN, pulled the guest from the low sites in many directions, ran elastic bands between some of them, converged the saddles that mattered, and relaxed to both sides of each. The other methods were run only at the first site and r²SCAN's one or two highest tops, so they can miss their own highest. It's that atom's own barrier, with no field and no other defect. The charge is the whole cell's, and the barrier has no correction for its images. The film's strain energy is that of its atoms as they stand, with the guest taken away, over the untouched film. Its lasting change compares the last site with the first, each emptied and relaxed. Two of the film's atoms count as bonded up to 0.33 Å over their covalent radii's sum, unless both are Si, Ge, B or P and they share two or more N, O or C neighbours. A bond is listed as broken or made only if their distance also changes by over 0.5 Å, and a metal's contacts with metals, Si or Ge aren't listed.", "this_charge's_mean_energy_over_the_stablest_at_mid-gap_eV": {"r²SCAN": 0.0, "HSE06": 0.0}, "mean_barrier_eV": {"r²SCAN": 4.23, "r²SCAN+rVV10": 4.19, "PBEsol": 3.89, "HSE06": 4.52, "DD-PBE0": 4.44}, "methods_spread_percent_of_r²SCAN's": 15, "methods_agree_on_the_cells'_order": false, "rates": {"about": "log₁₀ of the rate a second of such a move, from each method's mean barrier, with an assumed prefactor of 10¹³ a second, no field, and the film and the charge unchanged. An error of 0.2 eV is 1.5 powers of ten at 400 °C.", "100 °C": {"r²SCAN": -44.1, "r²SCAN+rVV10": -43.6, "PBEsol": -39.5, "HSE06": -48.0, "DD-PBE0": -47.0, "r²SCAN's_slowest_and_fastest_cells": [-45.2, -43.2]}, "400 °C": {"r²SCAN": -18.7, "r²SCAN+rVV10": -18.4, "PBEsol": -16.1, "HSE06": -20.8, "DD-PBE0": -20.2, "r²SCAN's_slowest_and_fastest_cells": [-19.3, -18.1]}}, "by_cell": {"cell 1": {"search": "571 pulls and 20 bands met 498 sites and 30 converged saddles, in 35,714 force calls, of which the last 3,150 gained little or nothing.", "barrier_eV": {"r²SCAN": 4.16, "r²SCAN+rVV10": 4.14, "PBEsol": 4.0, "HSE06": 4.44, "DD-PBE0": 4.33, "r²SCAN in VASP 6.6.1": 4.15}, "r²SCAN": {"lowest_site": {"film's_bonds_changed": {"broken": {"Nb–O": 11}, "made": {"Nb–O": 6}}, "neighbours_Å": "O 1.67, O 1.85, O 1.91, O 1.94, O 1.98", "guest's_Bader_charge_e": 2.79, "cell's_moment_μB": 1.0, "guest's_Hirshfeld_moment_μB": 0.67, "highest_filled_level": {"over_the_film's_valence_edge_eV": 1.33, "share_on_the_guest": 0.48}, "film's_strain_energy_eV": 14.39, "atoms_within_3.6_Å_of_the_guest_xyz": "O 1.65 -0.26 -0.04; O -0.81 -1.40 -0.89; O -0.48 1.18 -1.43; O -0.23 1.31 1.42; O -1.03 -0.92 1.42; Nb -1.80 0.63 2.46; O 1.34 2.80 -0.35; O 0.74 -0.83 -2.97; Nb -1.80 -2.64 0.29; Nb 0.45 0.94 -3.39"}, "highest_top": {"distance_from_the_lowest_site_Å": 9.5, "film's_bonds_changed_since_then": {"broken": {"Nb–O": 19}, "made": {"Nb–O": 21}}, "neighbours_Å": "O 1.73, O 1.76, O 1.83, O 2.01, O 2.04, O 2.73", "guest's_Bader_charge_e": 2.75, "cell's_moment_μB": 1.0, "guest's_Hirshfeld_moment_μB": 0.55, "highest_filled_level": {"over_the_film's_valence_edge_eV": 0.92, "share_on_the_guest": 0.41}, "lowest_empty_level": {"over_the_film's_valence_edge_eV": 1.99, "share_on_the_guest": 0.35}, "film's_strain_energy_eV": 14.83, "atoms_within_3.6_Å_of_the_guest_xyz": "O 1.16 1.29 0.09; O -1.28 0.31 1.17; O -0.68 -0.12 -1.69; O 0.80 -1.05 1.52; O 0.22 -1.98 -0.41; O -1.41 2.23 -0.72; O 1.95 -1.31 -1.88; Nb 2.40 -1.89 0.21; Nb -0.62 -2.64 1.51; Nb 0.13 -2.01 -2.55; Nb -2.05 1.48 -2.15; O -2.12 -2.59 0.45; O -3.32 -0.01 -1.19; O 3.45 0.30 -0.81; O -0.07 3.35 1.23"}, "hops": [{"top_eV": 3.98, "top_is": "the highest point of a pull or a band, as no saddle converged", "neighbours_at_the_top_Å": "O 1.69, O 1.76, O 1.86, O 1.88, O 2.19, O 2.63", "next_site_eV": 0.65, "neighbours_there_Å": "O 1.70, O 1.73, O 1.96, O 2.04, O 2.04", "guest_moves_Å": 2.9, "film's_largest_move_Å": 3.0, "lesser_sites_passed": 10}, {"top_eV": 3.6, "neighbours_at_the_top_Å": "O 1.69, O 1.84, O 1.92, O 1.93, O 2.00, O 2.66", "next_site_eV": 2.33, "neighbours_there_Å": "O 1.74, O 1.86, O 1.87, O 1.92, O 2.08, O 2.12", "guest_moves_Å": 4.1, "film's_largest_move_Å": 4.1, "lesser_sites_passed": 5}, {"top_eV": 4.1, "neighbours_at_the_top_Å": "O 1.75, O 1.81, O 1.85, O 1.91, O 2.04, O 2.49", "next_site_eV": 1.68, "neighbours_there_Å": "O 1.76, O 1.80, O 1.85, O 2.01, O 2.06, O 2.15", "guest_moves_Å": 3.4, "film's_largest_move_Å": 3.2, "lesser_sites_passed": 12}, {"top_eV": 4.16, "neighbours_at_the_top_Å": "O 1.73, O 1.76, O 1.83, O 2.01, O 2.04, O 2.73", "next_site_eV": 2.46, "neighbours_there_Å": "O 1.77, O 1.79, O 1.94, O 1.98, O 1.98, O 2.16", "guest_moves_Å": 1.3, "film's_largest_move_Å": 1.8, "lesser_sites_passed": 6}, {"top_eV": 3.76, "top_is": "the highest point of a pull or a band, as no saddle converged", "neighbours_at_the_top_Å": "O 1.70, O 1.83, O 1.85, O 1.89, O 2.03", "next_site_eV": 2.41, "neighbours_there_Å": "O 1.78, O 1.82, O 1.83, O 1.90, O 2.04, O 2.15", "guest_moves_Å": 1.2, "film's_largest_move_Å": 2.4, "lesser_sites_passed": 4}, {"top_eV": 4.01, "top_is": "the highest point of a pull or a band, as no saddle converged", "neighbours_at_the_top_Å": "O 1.69, O 1.86, O 1.87, O 1.92, O 1.96", "next_site_eV": 2.5, "neighbours_there_Å": "O 1.75, O 1.92, O 1.92, O 1.94, O 1.98, O 2.01", "guest_moves_Å": 2.2, "film's_largest_move_Å": 3.1}], "film's_bonds_changed_at_the_end": {"broken": {"Nb–O": 25}, "made": {"Nb–O": 29}}, "lasting_change_in_the_film_eV": 1.25}}, "cell 2": {"search": "695 pulls and 26 bands met 580 sites and 31 converged saddles, in 42,377 force calls, of which the last 10,195 gained little or nothing. It had gone on from a lower site that was found after it first ended.", "barrier_eV": {"r²SCAN": 4.31, "r²SCAN+rVV10": 4.23, "PBEsol": 3.77, "HSE06": 4.6, "DD-PBE0": 4.54}, "r²SCAN": {"lowest_site": {"film's_bonds_changed": {"broken": {"Nb–O": 17}, "made": {"Nb–O": 14}}, "neighbours_Å": "O 1.71, O 1.85, O 1.89, O 1.90, O 1.91", "guest's_Bader_charge_e": 2.89, "cell's_moment_μB": 1.0, "guest's_Hirshfeld_moment_μB": 0.67, "highest_filled_level": {"over_the_film's_valence_edge_eV": 1.09, "share_on_the_guest": 0.49}, "lowest_empty_level": {"over_the_film's_valence_edge_eV": 2.15, "share_on_the_guest": 0.32}, "film's_strain_energy_eV": 13.38, "atoms_within_3.6_Å_of_the_guest_xyz": "O -1.67 0.02 -0.39; O 0.76 -1.67 -0.21; O 0.88 0.46 -1.62; O -0.04 -0.33 1.87; O 0.59 1.78 0.35; O -1.24 -2.62 1.34; Nb 0.98 2.58 -1.62; O -1.03 2.23 -2.15; O 2.87 -0.59 1.60; Nb 0.27 -3.38 0.62; O -2.78 -0.32 2.06; Nb -1.23 -1.50 3.02"}, "highest_top": {"distance_from_the_lowest_site_Å": 7.2, "film's_bonds_changed_since_then": {"broken": {"Nb–O": 14}, "made": {"Nb–O": 19}}, "neighbours_Å": "O 1.70, O 1.77, O 1.86, O 1.98, O 2.18, O 2.73", "guest's_Bader_charge_e": 2.76, "cell's_moment_μB": 1.0, "guest's_Hirshfeld_moment_μB": 0.5, "highest_filled_level": {"over_the_film's_valence_edge_eV": 1.01, "share_on_the_guest": 0.37}, "lowest_empty_level": {"over_the_film's_valence_edge_eV": 1.86, "share_on_the_guest": 0.31}, "film's_strain_energy_eV": 16.03, "atoms_within_3.6_Å_of_the_guest_xyz": "O 0.98 -0.30 1.36; O -0.43 1.71 -0.10; O -1.50 -0.95 0.55; O 1.02 -1.24 -1.15; O -1.03 -0.10 -1.91; O -1.13 0.96 2.29; Nb -1.04 -2.09 -1.56; O 2.53 2.04 -0.35; O 1.29 0.71 -2.98; O -0.26 -3.38 -0.44; Nb -0.85 2.87 1.73; Nb -2.71 -0.44 2.19; Nb -0.55 1.35 -3.27"}, "hops": [{"top_eV": 1.68, "top_is": "the highest point of a pull or a band, as no saddle converged", "neighbours_at_the_top_Å": "O 1.77, O 1.81, O 1.87, O 1.89, O 2.18, O 2.38", "next_site_eV": 0.38, "neighbours_there_Å": "O 1.76, O 1.81, O 1.81, O 1.89, O 2.08", "guest_moves_Å": 0.3, "film's_largest_move_Å": 0.7}, {"top_eV": 3.06, "neighbours_at_the_top_Å": "O 1.71, O 1.85, O 1.93, O 1.95, O 2.04, O 2.42", "next_site_eV": 1.52, "neighbours_there_Å": "O 1.69, O 1.84, O 1.87, O 1.94, O 1.96", "guest_moves_Å": 4.5, "film's_largest_move_Å": 1.4, "lesser_sites_passed": 9}, {"top_eV": 3.71, "top_is": "the highest point of a pull or a band, as no saddle converged", "neighbours_at_the_top_Å": "O 1.77, O 1.83, O 1.86, O 1.90, O 2.00, O 2.53", "next_site_eV": 1.44, "neighbours_there_Å": "O 1.69, O 1.88, O 1.89, O 1.89, O 2.00, O 2.70", "guest_moves_Å": 2.8, "film's_largest_move_Å": 1.8, "lesser_sites_passed": 5}, {"top_eV": 4.31, "top_is": "the highest point of a pull or a band, as no saddle converged", "neighbours_at_the_top_Å": "O 1.70, O 1.77, O 1.86, O 1.98, O 2.18, O 2.73", "next_site_eV": 2.59, "neighbours_there_Å": "O 1.70, O 1.83, O 1.91, O 2.00, O 2.05, O 2.21", "guest_moves_Å": 3.2, "film's_largest_move_Å": 2.9, "lesser_sites_passed": 2}, {"top_eV": 3.92, "top_is": "the highest point of a pull or a band, as no saddle converged", "neighbours_at_the_top_Å": "O 1.75, O 1.84, O 1.90, O 1.98, O 2.04, O 2.47, O 2.74, O 2.76", "next_site_eV": 2.09, "neighbours_there_Å": "O 1.67, O 1.81, O 1.95, O 1.96, O 1.97, O 2.64", "guest_moves_Å": 1.0, "film's_largest_move_Å": 1.1, "lesser_sites_passed": 2}, {"top_eV": 4.15, "neighbours_at_the_top_Å": "O 1.75, O 1.76, O 1.77, O 1.83", "next_site_eV": 1.93, "neighbours_there_Å": "O 1.67, O 1.84, O 1.87, O 1.99, O 2.03", "guest_moves_Å": 2.7, "film's_largest_move_Å": 3.4, "lesser_sites_passed": 1}], "film's_bonds_changed_at_the_end": {"broken": {"Nb–O": 21}, "made": {"Nb–O": 20}}, "lasting_change_in_the_film_eV": 0.04}}}, "doubts": ["Some of these results are doubtful; see the notes after them."], "notes_on_the_results": {"doubts": ["In cell 1 the guest leaves the film damaged, so a lower way probably exists, which may be a collective one.", "The highest top in cell 2 is the highest point of a pull or a band, as no saddle converged, so it's rough, and more often too high than too low.", "In cell 2 the guest leaves the film damaged, so a lower way probably exists, which may be a collective one."]}, "run_times": ["further relaxations at one charge, in r²SCAN at the searches' cutoff, in our DFT code, 2 runs (106 atoms): 228 to 239 s each on one H100.", "a stretch of the search for hops, in r²SCAN at the searches' cutoff, in our DFT code, 8 runs (106 atoms): 606 to 3,486 s each on one H100.", "searches for saddles and their ends with a learned potential, and not DFT, 6 runs (106 atoms): 833 to 1,049 s each on one shared H100.", "single points in r²SCAN, with the search for lower states, in our DFT code, 9 runs (105 to 106 atoms): 274 to 1,759 s each on 8 vCPUs (AMD EPYC 9755).", "single points in r²SCAN, then r²SCAN+rVV10, then PBEsol, with the search for lower states, in our DFT code, 6 runs (106 atoms): 240 to 371 s each on 8 vCPUs (AMD EPYC 9755).", "single points in HSE06, then DD-PBE0, with the search for lower states, in our DFT code, 6 runs (106 atoms): 25 to 41 s each on one H100.", "relaxations of the film with the guest taken out, in r²SCAN at the searches' cutoff, in our DFT code, 3 runs (105 atoms): 357 to 1,254 s each on 4 vCPUs (AMD EPYC 9755).", "bands that could complete a lower chain, in r²SCAN at the searches' cutoff, in our DFT code (106 atoms): 132 s on one H100."]}